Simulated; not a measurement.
{"formula": "Sc2FeRh", "space_group": "P4/mmm", "property": "magnetic ground state among collinear orders", "method": {"name": "r²SCAN", "program": "dft", "known_error": "On metals of V to Ni other than oxides and halides in our tests, it told rightly whether a magnet has a net moment or is an antiferromagnet in 82 of 96, made strong magnets' net moments 14% too large on average, and gave moments to 13 of 22 that have no magnetic order. Its competing phases and elements may have used any of our builds. Put on one zero, their energies agreed within 0.13 meV per atom in nine of ten, but about one magnetic run in fifty ended in another state."}, "notes": ["The moments are spins alone, and a site's is that within a sphere whose radius is about 0.4 of its atom's shortest bond.", "Moments that are too large can reverse the polarisation's sign, as they do in iron.", "r²SCAN puts the magnetic metals Cr, Fe and Co too low in energy beside many of their compounds, so one that has been made can seem unstable, most of all where that element is among its competing phases.", "In our tests r²SCAN made most magnetic metals' net moments too large, a few by over half. A weak moment can be several times too large, and even a large one may not be real."], "caution": "Some of these results are doubtful; see the notes after them.", "values": {"magnetic_order": "ferromagnetic", "kind_of_order_is_decided_in_this_method": true, "net_moment_μB_per_formula_unit": 1.52, "magnetisation_T": 0.26, "site_moments_μB": {"Sc": -0.28, "Fe": 2.61, "Rh": 0.06}, "spin_polarisation_at_fermi_level_percent": -52, "list_of_orders": [{"order": "parallel spins", "energy_meV_per_magnetic_atom": 0}, {"order": "spins opposed in none of the Fe–Fe pairs at 3.16 Å, none at 4.47 Å and half at 6.68 Å", "energy_meV_per_magnetic_atom": 33}, {"order": "spins opposed in half of the Fe–Fe pairs at 3.16 Å, all at 4.47 Å and none at 6.68 Å", "energy_meV_per_magnetic_atom": 41}, {"order": "spins opposed in none of the Fe–Fe pairs at 3.16 Å, none at 4.47 Å and all at 6.68 Å", "energy_meV_per_magnetic_atom": 42}, {"order": "spins opposed in all of the Fe–Fe pairs at 3.16 Å, none at 4.47 Å and none at 6.68 Å", "energy_meV_per_magnetic_atom": 100}]}, "structure": {"cell": {"a": 3.165, "c": 6.682}, "sites": [["Sc", "2g", 0, 0, 0.2552], ["Fe", "1c", 0.5, 0.5, 0], ["Rh", "1d", 0.5, 0.5, 0.5]], "relaxed_in": "r²SCAN", "starting_structure": "a calculated one from the Alexandria database"}, "ground_state": {"method": "r²SCAN", "program": "dft", "energy_above_hull_meV_per_atom": 123}, "notes_on_the_results": {"notes": ["By their coarse meshes of k-points, the list's energies can be several meV off.", "The polarisation is averaged over about 0.1 eV, and is negative since it favours the minority spin.", "The opposed moments on Sc are too small to count in the order's name, and over 0.5 μB they would make it ferrimagnetic.", "This is the lowest state found from nine collinear starts. The list's distances and energies, per Fe, are from rougher runs with fewer k-points, on the structure relaxed from parallel spins. With the two compared states relaxed and with the full k-points, the best other state (spins opposed in none of the pairs at 3.16 Å, none at 4.47 Å and all at 6.68 Å) lies 29 meV per Fe higher. The list leaves out further states, from +87 up.", "The best other state, which lay at +42 meV per Fe in the rougher runs, has relaxed into a structure that differs from the ground state's by a strain of up to 1.9%. A start with parallel spins that is relaxed from there reaches no clearly lower form."]}}